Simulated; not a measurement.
{"material": "amorphous La₀.₇Er₀.₃O₁.₅ on Si", "family": "amorphous insulators on silicon, germanium and other cubic channels", "design": {"channel": "Si", "host": "La", "guest": "Er", "share": 0.3, "nitrogen": 0}, "what": "one cell of amorphous La₀.₇Er₀.₃O₁.₅", "formula": "Er11La25O54", "method": "Quenched from the melt with the learned potential PET-MAD, which also gave the vibrations, and relaxed with its cell in r²SCAN (our DFT code). The gap with vibrations is from one snapshot, so its difference from the gap at rest is noisy. A gap is at Γ. It passes over one filled level for every 20 anions, and up to as many empty ones that are spread over fewer than ten atoms. The optical permittivity is from r²SCAN in VASP.", "check_against_measurements": {"summary": "This method failed its check, against internal photoemission from one group on 12 channels and photoemission from seven groups on silicon. Between channels, a change in the insulator's conduction edge over the channel's valence edge was 0.68 eV off (root mean square), where 0.5 was allowed and predicting no change gives 0.70. A change of insulator was 0.69 eV off for electrons, against 0.64, and 0.87 for holes, against 0.92. Without silica, both were about twice as far off as predicting no change. Against internal photoemission, the conduction edges of insulators other than silica lay 0.5 eV too low on silicon, on average, and 0.5 eV too high on germanium. Barriers for holes were 0.7 eV too high on average, and Al₂O₃'s and HfO₂'s on silicon 0.9 to 2.3 eV too high. Nine of the alloy channels weren't compared, SiGe among them. The channel's gap, which the barrier for electrons subtracts, is unchecked, as are the density, the permittivity and the bonds.", "properties": {}}, "known_limit": "Where our DFT code holds a lanthanide's 4f shell in the core, it uses pslibrary's PAW files with an added f projector. That projector was set by agreement with VASP, so a repeat in VASP isn't wholly independent.", "caveats": ["The learned potential treated Er as Y. DFT has Er with its 4f shell in the core, so the edges leave out any 4f levels.", "By our own rule, a cell is partly crystallised if its cations' strongest Bragg peak is over half a perfect crystal's. Glassy ones have 0.15 to 0.4 of it, and some lie between.", "The hybrid's gaps of these glasses can miss those of real films by about 2 eV either way. Silica's is 9.9 eV against a measured 8.9 (Afanas'ev and Stesmans, 2000)."], "quench_ps": 13.8, "partly_crystallised": true, "density_g_cm3": 7.0, "optical_permittivity_zz": 4.169, "gap_ev": {"r2scan": 3.778, "hse06": 4.761, "dielectric_dependent_pbe0": 5.41, "dielectric_dependent_pbe0_with_vibrations": 4.91}, "cations": {"Er": {"anions_around": 5.909, "median_bond_angstrom": 2.248}, "La": {"anions_around": 6.56, "median_bond_angstrom": 2.471}}, "largest_force_left_ev_angstrom": 0.046, "structure_from_learned_potential": {"lattice_angstrom": [[11.433, 0.0, 0.0], [0.0, 11.433, 0.0], [0.0, 0.0, 11.433]], "sites_fractional": [["Er", 0.4392, 0.9196, 0.8183], ["La", 0.7844, 0.4854, 0.1997], ["La", 0.7106, 0.4267, 0.8034], ["Er", 0.2804, 0.8296, 0.1214], ["O", 0.464, 0.8647, 0.997], ["Er", 0.9312, 0.8981, 0.5316], ["La", 0.4126, 0.9077, 0.4157], ["La", 0.5614, 0.3132, 0.0475], ["O", 0.5136, 0.2166, 0.5285], ["Er", 0.8744, 0.8985, 0.099], ["O", 0.1508, 0.5362, 0.3623], ["O", 0.653, 0.8721, 0.823], ["La", 0.4297, 0.5739, 0.75], ["La", 0.9252, 0.5716, 0.5718], ["O", 0.8435, 0.2477, 0.8099], ["O", 0.7865, 0.4198, 0.611], ["O", 0.7591, 0.3998, 0.0108], ["La", 0.0129, 0.7105, 0.2881], ["O", 0.0441, 0.7318, 0.5004], ["O", 0.2004, 0.2257, 0.2367], ["La", 0.6191, 0.7093, 0.9934], ["O", 0.2925, 0.0796, 0.4121], ["Er", 0.628, 0.7778, 0.6586], ["O", 0.7547, 0.2096, 0.4702], ["O", 0.4405, 0.7678, 0.7092], ["La", 0.6951, 0.7669, 0.3335], ["La", 0.1384, 0.3231, 0.8028], ["O", 0.5011, 0.5253, 0.9492], ["La", 0.0895, 0.011, 0.899], ["La", 0.4177, 0.2171, 0.3219], ["O", 0.093, 0.2024, 0.9672], ["Er", 0.2721, 0.2022, 0.057], ["O", 0.254, 0.9487, 0.7951], ["La", 0.1988, 0.0553, 0.6021], ["O", 0.8295, 0.6075, 0.3702], ["O", 0.4132, 0.4075, 0.4054], ["La", 0.9103, 0.2223, 0.6128], ["La", 0.1781, 0.7534, 0.7139], ["O", 0.596, 0.2574, 0.8536], ["La", 0.2324, 0.4058, 0.5125], ["O", 0.6231, 0.6218, 0.1929], ["O", 0.6066, 0.8763, 0.4933], ["O", 0.33, 0.3082, 0.8915], ["O", 0.9112, 0.3171, 0.2125], ["O", 0.1909, 0.8337, 0.2979], ["O", 0.028, 0.0624, 0.4807], ["O", 0.7934, 0.0269, 0.6391], ["O", 0.0471, 0.3872, 0.6079], ["O", 0.8296, 0.7218, 0.9858], ["O", 0.6929, 0.8609, 0.1477], ["La", 0.7688, 0.1632, 0.2743], ["Er", 0.5496, 0.9916, 0.1335], ["O", 0.8816, 0.9849, 0.9262], ["La", 0.0329, 0.623, 0.9748], ["O", 0.2471, 0.6246, 0.8645], ["O", 0.2957, 0.6345, 0.1336], ["O", 0.2162, 0.0138, 0.0787], ["O", 0.4472, 0.1526, 0.1161], ["O", 0.934, 0.0689, 0.1691], ["O", 0.8806, 0.8632, 0.3283], ["O", 0.5837, 0.0654, 0.3266], ["La", 0.8621, 0.8061, 0.8028], ["O", 0.0727, 0.1462, 0.7352], ["O", 0.4273, 0.884, 0.2271], ["O", 0.8122, 0.7543, 0.6028], ["O", 0.0535, 0.8047, 0.0781], ["O", 0.5253, 0.0603, 0.7144], ["O", 0.6383, 0.338, 0.263], ["O", 0.4234, 0.6944, 0.4002], ["O", 0.262, 0.5811, 0.6035], ["Er", 0.6332, 0.0683, 0.5317], ["La", 0.8931, 0.228, 0.0189], ["O", 0.2591, 0.8578, 0.5522], ["O", 0.1265, 0.4389, 0.0062], ["O", 0.5306, 0.4156, 0.6729], ["La", 0.6223, 0.3791, 0.4882], ["La", 0.7105, 0.0821, 0.8337], ["Er", 0.452, 0.246, 0.7217], ["La", 0.1158, 0.0433, 0.2811], ["Er", 0.2375, 0.6977, 0.4448], ["O", 0.6973, 0.1338, 0.0653], ["O", 0.6453, 0.6261, 0.7754], ["O", 0.2731, 0.2581, 0.649], ["O", 0.371, 0.3793, 0.1432], ["Er", 0.3143, 0.4985, 0.999], ["O", 0.9734, 0.5608, 0.1587], ["O", 0.9881, 0.6407, 0.7697], ["La", 0.1001, 0.405, 0.2083], ["La", 0.4387, 0.5514, 0.2594], ["O", 0.0249, 0.893, 0.7086]]}, "structure_after_r2scan": {"lattice_angstrom": [[10.861, -0.087, -0.123], [-0.087, 11.214, 0.091], [-0.123, 0.091, 12.033]], "sites_fractional": [["Er", 0.4445, 0.9049, 0.7883], ["La", 0.7908, 0.4687, 0.2374], ["La", 0.77, 0.4516, 0.8118], ["Er", 0.2439, 0.8149, 0.0915], ["O", 0.5598, 0.8907, 0.9379], ["Er", 0.9502, 0.8804, 0.5445], ["La", 0.4183, 0.9129, 0.3514], ["La", 0.5678, 0.3409, 0.0421], ["O", 0.5033, 0.1973, 0.5664], ["Er", 0.8733, 0.902, 0.0802], ["O", 0.2208, 0.5789, 0.4031], ["O", 0.6148, 0.888, 0.697], ["La", 0.449, 0.5553, 0.779], ["La", 0.9254, 0.5583, 0.5671], ["O", 0.8733, 0.2754, 0.8321], ["O", 0.7807, 0.4071, 0.6097], ["O", 0.7869, 0.4317, 0.032], ["La", 0.0697, 0.7071, 0.3093], ["O", 0.0894, 0.7483, 0.5376], ["O", 0.1898, 0.2059, 0.1902], ["La", 0.6001, 0.7155, 0.054], ["O", 0.2906, 0.093, 0.3875], ["Er", 0.5918, 0.7453, 0.589], ["O", 0.7348, 0.1741, 0.4638], ["O", 0.4148, 0.7344, 0.6925], ["La", 0.7333, 0.7708, 0.3463], ["La", 0.1132, 0.3244, 0.7886], ["O", 0.4846, 0.5518, 0.9783], ["La", 0.0764, 0.0026, 0.8541], ["La", 0.4092, 0.2263, 0.2768], ["O", 0.0884, 0.1895, 0.9356], ["Er", 0.2596, 0.1864, 0.0267], ["O", 0.243, 0.9218, 0.7537], ["La", 0.2359, 0.0633, 0.5843], ["O", 0.8549, 0.5906, 0.3892], ["O", 0.4108, 0.3948, 0.3925], ["La", 0.9116, 0.2097, 0.5875], ["La", 0.1423, 0.7191, 0.7576], ["O", 0.6012, 0.3211, 0.85], ["La", 0.2654, 0.4133, 0.5365], ["O", 0.6278, 0.6188, 0.2295], ["O", 0.6208, 0.8988, 0.458], ["O", 0.3185, 0.3451, 0.8914], ["O", 0.928, 0.3051, 0.2407], ["O", 0.2125, 0.865, 0.2712], ["O", 0.0349, 0.0549, 0.4874], ["O", 0.7902, 0.064, 0.6722], ["O", 0.0488, 0.3841, 0.581], ["O", 0.8049, 0.7295, 0.9857], ["O", 0.7048, 0.8853, 0.1696], ["La", 0.749, 0.1331, 0.2742], ["Er", 0.5449, 0.0011, 0.0907], ["O", 0.8639, 0.9755, 0.9155], ["La", 0.9866, 0.6099, 0.0105], ["O", 0.2095, 0.6764, 0.9387], ["O", 0.2451, 0.6178, 0.1624], ["O", 0.2406, 0.992, 0.0083], ["O", 0.4485, 0.1681, 0.0748], ["O", 0.9288, 0.0651, 0.1639], ["O", 0.9279, 0.8607, 0.3566], ["O", 0.5416, 0.0607, 0.2662], ["La", 0.7884, 0.8017, 0.7951], ["O", 0.0684, 0.1352, 0.7102], ["O", 0.4397, 0.8334, 0.1504], ["O", 0.7971, 0.7491, 0.567], ["O", 0.0369, 0.7955, 0.1018], ["O", 0.5089, 0.084, 0.7641], ["O", 0.6345, 0.3139, 0.2602], ["O", 0.4666, 0.6903, 0.4445], ["O", 0.2441, 0.5644, 0.6658], ["Er", 0.6235, 0.0449, 0.5762], ["La", 0.9206, 0.2443, 0.0425], ["O", 0.3512, 0.8992, 0.5324], ["O", 0.1025, 0.4194, 0.0344], ["O", 0.4735, 0.4269, 0.6367], ["La", 0.607, 0.352, 0.4944], ["La", 0.7146, 0.116, 0.8483], ["Er", 0.4472, 0.2607, 0.739], ["La", 0.0955, 0.0414, 0.2952], ["Er", 0.2946, 0.7135, 0.5372], ["O", 0.7017, 0.1497, 0.0508], ["O", 0.6494, 0.6298, 0.7455], ["O", 0.2679, 0.2571, 0.6662], ["O", 0.3651, 0.3985, 0.1509], ["Er", 0.2897, 0.5063, 0.0154], ["O", 0.9825, 0.5571, 0.1958], ["O", 0.9571, 0.5839, 0.7954], ["La", 0.1241, 0.4038, 0.2263], ["La", 0.4116, 0.5711, 0.2847], ["O", 0.9799, 0.8515, 0.7278]]}, "run_times": ["r²SCAN and HSE06 on the channel's crystal in our DFT code (8 atoms): 26 s on 16 vCPUs (Intel Xeon).", "melt, quench and vibrations of the glass with PET-MAD, 6 runs (90 atoms): 1,551 to 2,397 s each on 4 vCPUs (AMD EPYC).", "r²SCAN relaxation of the glass in our DFT code, 6 runs (90 atoms): 178 to 2,079 s each on 16 vCPUs (AMD EPYC, Intel Xeon).", "levels of the glass in our DFT code, once with HSE06 and twice with dielectric-dependent PBE0, 6 runs (90 atoms): 244 to 489 s each on 16 vCPUs (AMD EPYC, Intel Xeon).", "melt and quench of the insulator on the channel with PET-MAD, 10 runs (204 atoms): 689 to 1,057 s each on 16 vCPUs (AMD EPYC, Intel Xeon).", "r²SCAN relaxation of the stack in our DFT code, 10 runs (204 atoms): 182 to 595 s each on 16 vCPUs (AMD EPYC, Intel Xeon)."]}